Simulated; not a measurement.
{"formula": "La3PtAu2", "space_group": "Immm", "property": "relaxed structure and formation energy", "method": {"name": "r²SCAN", "program": "dft", "known_error": "On alloys and other crystals with few anions or none in our tests, it missed measured formation enthalpies by 0.05 eV per atom and volumes by 1.5% on average. Its competing phases and elements may have used any of our builds. Put on one zero, their energies agreed within 0.13 meV per atom in nine of ten, but about one magnetic run in fifty ended in another state."}, "notes": ["A learned potential took the relaxation's first steps, and DFT finished it. No distortion of lower symmetry was looked for, except any that an order of spins or orbitals brings, so the crystal may be unstable against one.", "The values with spin–orbit coupling rest on a further run, with no atom moved. All the others leave it out.", "The hull is built from a list of measured and predicted phases of these elements, in the same method. Most of those were relaxed by a learned potential and then loosely by DFT, which in a few left the potential's cell as it was.", "In our tests the cohesive energies of 22 transition metals missed by 0.4 eV per atom on average, and a compound carries its elements' errors in proportion.", "The states at the Fermi level are averaged over about 0.1 eV.", "A label such as La1 counts that element's sites, in the structure's order.", "The formation energy is relative to double hcp La, fcc Pt and fcc Au.", "Our list of phases has no other structure of this formula, so none was compared."], "structure": {"cell": {"a": 4.253, "b": 6.125, "c": 13.405}, "sites": [["La", "2a", 0, 0, 0], ["La", "4i", 0, 0, 0.3464], ["Pt", "2d", 0.5, 0, 0.5], ["Au", "4j", 0.5, 0, 0.1716]], "relaxed_in": "r²SCAN", "before_relaxation": {"source": "a calculated one from the Alexandria database", "space_group": "Immm", "cell": {"a": 4.262, "b": 6.139, "c": 13.46}, "sites": [["La", "2a", 0, 0, 0], ["La", "4i", 0, 0, 0.3468], ["Pt", "2d", 0.5, 0, 0.5], ["Au", "4j", 0.5, 0, 0.1718]]}}, "values": {"formation_energy_eV_per_atom": -0.958, "energy_above_hull_meV_per_atom": 67, "cohesive_energy_eV_per_atom": 5.01, "band_gap_eV": 0.0, "states_at_fermi_level_per_eV_per_atom": 0.61, "unenhanced_sommerfeld_coefficient_mJ_per_K2_per_mol_of_atoms": 1.45, "density_g_per_cm3": 9.57, "volume_Å3_per_atom": 29.1, "magnetic_order": "none", "formation_energy_with_spin_orbit_eV_per_atom": -0.957, "band_gap_with_spin_orbit_eV": 0.0, "states_at_fermi_level_with_spin_orbit_per_eV_per_atom": 0.61, "dimensions_of_bonding": 3, "is_polar": false, "nearest_neighbours_Å": {"La–Pt": 2.96, "La–Au": 3.07}, "neighbours": {"La1": "2 Pt at 3.06 Å and 4 Au at 3.13 Å", "La2": "2 Pt at 2.96 Å and 4 Au (2 at 3.07 and 2 at 3.16 Å)", "Pt": "6 La (4 at 2.96 and 2 at 3.06 Å) [octahedron]", "Au": "6 La (2 at 3.07, 2 at 3.13 and 2 at 3.16 Å) [octahedron, angles 84 to 95°]"}, "lowest_mixture_of_other_formulas": [{"formula": "La2PtAu", "space_group": "Pmma", "share_of_atoms": 0.667, "formation_energy_eV_per_atom": -1.089, "structure_is_from": "our own calculations"}, {"formula": "LaAu", "space_group": "Cmcm", "share_of_atoms": 0.333, "formation_energy_eV_per_atom": -0.9, "structure_is_from": "the Materials Project"}], "energy_above_that_mixture_meV_per_atom": 67}, "notes_on_the_results": {"notes": ["No lower state came from starting with parallel or opposed spins."]}, "run_times": {"relaxation_and_ground_state": ["The learned potential PET-MAD, first guess at the structure, which DFT may not use (6 atoms): 15 s on 4 vCPUs (AMD EPYC).", "r²SCAN single point, 11 runs: from 9 s (6 atoms, 200 k-points, light settings) to 67 s (12 atoms, 100 k-points, spin-polarised, light settings) on 4 vCPUs (Intel Xeon), summing to 4.9 min.", "r²SCAN single point (12 atoms, 120 k-points, spin-polarised, light settings): 20 s on 16 vCPUs (Intel Xeon).", "r²SCAN relaxation (6 atoms, 240 k-points, 5 steps): 25 s on 4 vCPUs (Intel Xeon).", "r²SCAN relaxation (6 atoms, 480 k-points, 5 steps): 11 s on 16 vCPUs (Intel Xeon).", "r²SCAN single point with band energies (6 atoms, 243 k-points, bands at 210 k-points): 9 s on 16 vCPUs (Intel Xeon).", "r²SCAN single point with density of states (6 atoms, 135 k-points, 1,080-point k-mesh for the density of states): 38 s on 4 vCPUs (Intel Xeon).", "r²SCAN+SOC single point with density of states (6 atoms, 135 k-points, 1,080-point k-mesh for the density of states): 34 s on 16 vCPUs (Intel Xeon).", "Together these used 44 vCPU-minutes."]}}